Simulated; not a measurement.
{"formula": "SrSeF6", "space_group": "Fm-3m", "property": "spin–orbit splittings at the band edges", "method": {"name": "r²SCAN with spin–orbit coupling", "program": "dft", "known_error": "In our tests on 11 semiconductors with no atom heavier than tellurium, r²SCAN's split-off energies were typically 5% under the measured ones (in Carrier and Wei, arXiv:cond-mat/0403409), while its gaps are usually too narrow, and its spin splittings have had only one test against measurement (Sakano et al., arXiv:1205.3005)."}, "notes": ["The bands, and so the gap, were made self-consistent with spin–orbit coupling, with no atom moved.", "The crystal has an inversion, which with time reversal keeps every level twofold, so no band's spins are split.", "The remaining notes are on the crystal's structure and ground state.", "The gap of a halide in r²SCAN is typically 25 to 35% too narrow, by our tests."], "values": {"r²SCAN_gap_without_the_coupling_eV": 4.97, "r²SCAN_gap_with_the_coupling_eV": 4.81, "valence_top_at": "L", "conduction_bottom_at": "L", "valence_spin_splitting_meV": 0, "valence_spin_splitting_coefficient_α_eV_Å": 0, "conduction_split_off_energy_eV": 0.39, "conduction_spin_splitting_meV": 0, "conduction_spin_splitting_coefficient_α_eV_Å": 0}, "structure": {"cell": {"a": 8.703}, "sites": [["Sr", "4a", 0, 0, 0], ["Se", "4b", 0.5, 0.5, 0.5], ["F", "24e", 0.2773, 0, 0]], "relaxed_in": "r²SCAN", "starting_structure": "a calculated one, made by putting other elements into a structure from the Materials Project or the Crystallography Open Database and relaxing it with the learned potential PET-OMat"}, "ground_state": {"method": "r²SCAN", "program": "dft", "energy_above_hull_meV_per_atom": 116, "magnetic_order": "none"}, "notes_on_the_results": {"notes": ["Without the coupling, the conduction edge at L has three levels within 188 meV. With it, the second pair of levels there lies 365 meV higher than the first, and the third 477 meV higher. That fits one threefold level which the crystal field has split, with a split-off energy of 388 meV, though the levels' orbitals weren't examined.", "Without the coupling, the valence edge isn't a threefold level that lies clear of the other bands, so it gets no split-off energy."]}, "run_times": {"this_property": ["r²SCAN+SOC single point with band energies (8 atoms, 4×4×4 k-mesh, with a search for the band edges over many further k-points): 5 s on 16 vCPUs (Intel Xeon)."]}}